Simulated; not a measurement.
{"formula": "Ba2CdThS5", "space_group": "Cmc2_1", "property": "relaxed structure and formation energy", "method": {"name": "r²SCAN+rVV10", "program": "our DFT code"}, "notes": ["The values with spin–orbit coupling rest on a further run, with no atom moved. All the others leave it out. In our tests on ThN and ThTe, the coupling raised the formation energy by 0.01 eV per atom in our DFT code, but by 0.06 and 0.03 in VASP.", "The hull is built from a list of measured and predicted phases of these elements, in the same method. Most of those were relaxed by a learned potential and then loosely by DFT, which in a few left the potential's cell as it was.", "In our tests the cohesive energies of Th to Cm missed by up to 1 eV per atom.", "A label such as Ba1 counts that element's sites, in the structure's order.", "The formation energy is relative to bcc Ba, hcp Cd, fcc Th and orthorhombic S₈.", "Our list of phases has no other structure of this formula, so none was compared.", "Thorium has no stable isotope, so this crystal is radioactive.", "The gap in r²SCAN+rVV10 is typically 20 to 30% too narrow, by our tests."], "caution": "Some of these results are doubtful; see the notes after them.", "structure": {"cell": {"a": 4.235, "b": 17.837, "c": 12.951}, "sites": [["Ba", "4a", 0, 0.1084, 0], ["Ba", "4a", 0, 0.1265, 0.3842], ["Cd", "4a", 0, 0.4804, 0.2265], ["Th", "4a", 0, 0.2084, 0.6811], ["S", "4a", 0, 0.0548, 0.6327], ["S", "4a", 0, 0.2866, 0.0392], ["S", "4a", 0, 0.3061, 0.3218], ["S", "4a", 0, 0.3622, 0.6879], ["S", "4a", 0, 0.4972, 0.9141]], "relaxed_in": "r²SCAN+rVV10", "before_relaxation": {"source": "a calculated one from the Alexandria database", "space_group": "Cmc2_1", "cell": {"a": 4.264, "b": 18.255, "c": 13.087}, "sites": [["Ba", "4a", 0, 0.1071, 0], ["Ba", "4a", 0, 0.1259, 0.372], ["Cd", "4a", 0, 0.4581, 0.2312], ["Th", "4a", 0, 0.2093, 0.6693], ["S", "4a", 0, 0.0569, 0.6265], ["S", "4a", 0, 0.2855, 0.0292], ["S", "4a", 0, 0.3072, 0.3092], ["S", "4a", 0, 0.3582, 0.6814], ["S", "4a", 0, 0.4969, 0.909]]}}, "values": {"formation_energy_eV_per_atom": -2.065, "energy_above_hull_meV_per_atom": 23, "cohesive_energy_eV_per_atom": 5.12, "band_gap_eV": 2.13, "gap_is_direct": false, "least_direct_gap_eV": 2.19, "density_g_per_cm3": 5.29, "volume_Å3_per_atom": 27.17, "magnetic_order": "none", "formation_energy_with_spin_orbit_eV_per_atom": -2.064, "band_gap_with_spin_orbit_eV": 2.12, "least_direct_gap_with_spin_orbit_eV": 2.18, "dimensions_of_bonding": 3, "is_polar": true, "nearest_neighbours_Å": {"Cd–S": 2.46, "Th–S": 2.75, "Ba–S": 3.08}, "neighbours": {"Ba1 and Ba2": "8 S at 3.08 to 3.48 Å", "Cd": "5 S (3 at 2.46 to 2.52, 1 at 2.85 and 1 at 3.35 Å) [distorted CdS₅ trigonal bipyramid]", "Th": "6 S (1 at 2.75, 2 at 2.80 and 3 at 2.81 Å) [ThS₆ octahedron, angles 82 to 98°]", "S1": "2 Cd at 2.52 Å (114° apart), 1 Th at 2.81 Å and 2 Ba at 3.38 and 3.46 Å", "S2": "2 Th at 2.80 Å (98° apart) and 3 Ba (1 at 3.22 and 2 at 3.30 Å)", "S3": "2 Th at 2.81 Å (98° apart), 3 Ba (1 at 3.30 and 2 at 3.48 Å) and 1 Cd at 3.35 Å", "S4": "1 Th at 2.75 Å, 1 Cd at 2.85 Å and 4 Ba (2 at 3.27 and 2 at 3.31 Å)", "S5": "1 Cd at 2.46 Å and 4 Ba (2 at 3.08 and 2 at 3.11 Å)"}, "shortest_distances_of_other_pairs_Å": {"Ba–Cd": 3.93}, "lowest_mixture_of_other_formulas": [{"formula": "Ba2CdS3", "space_group": "Pnma", "share_of_atoms": 0.5, "formation_energy_eV_per_atom": -1.934, "structure_is_from": "the Materials Project"}, {"formula": "BaTh2S5", "space_group": "P2_1/c", "share_of_atoms": 0.444, "formation_energy_eV_per_atom": -2.423, "structure_is_from": "the Materials Project"}, {"formula": "CdS", "space_group": "P6_3mc", "share_of_atoms": 0.056, "formation_energy_eV_per_atom": -0.786, "structure_is_from": "the Materials Project"}], "energy_above_that_mixture_meV_per_atom": 23}, "notes_on_the_results": {"notes": ["DFT reaches this structure both by itself and after a learned potential has taken the relaxation's first steps. No distortion of lower symmetry was looked for, except any that an order of spins or orbitals brings, so the crystal may be unstable against one.", "The crystal's relaxation moved far from the starting structure.", "Through its 8 S, Ba1 shares faces with 3 Ba, edges with 3 Ba, 4 Cd and 3 Th, and corners with 4 Ba and 3 Th. Through its 8 S, Ba2 shares faces with 3 Ba and 1 Th, edges with 3 Ba, 2 Cd and 2 Th, and corners with 4 Ba, 3 Cd and 2 Th. Through its 5 S, Cd shares edges with 6 Ba and 2 Th, and corners with 3 Ba, 2 Cd (Cd–S–Cd 114°) and 1 Th. Through its 6 S, Th shares a face with 1 Ba, edges with 5 Ba, 2 Cd and 2 Th, and corners with 5 Ba and 1 Cd.", "No moments survive from a start with parallel spins.", "The band gap is indirect, from Γ to the zone-boundary point k = (0, 1, 0). The least direct gap lies at the zone-boundary point k = (0, 1, 0). Here k is in the reciprocal axes of the conventional cell."], "on_the_method": {"known_error": "On compounds with a large volume per atom in our tests, it missed measured formation enthalpies by 0.06 eV per atom and volumes by 1.7% on average. Its competing phases and elements may have used any of our builds. Put on one zero, their energies agreed within 0.13 meV per atom in nine of ten, but about one magnetic run in fifty ended in another state."}}, "run_times": {"relaxation_and_ground_state": ["The learned potential PET-MAD, first guess at the structure, which DFT may not use (18 atoms): 11 s on 4 vCPUs (Intel Xeon).", "Our DFT code, r²SCAN+rVV10 single point, 3 runs (18 atoms, 20 k-points): from 25 s to 39 s (spin-polarised) on 4 vCPUs (Intel Xeon), summing to 1.7 min.", "Our DFT code, r²SCAN+rVV10 single point (18 atoms, 96 k-points): 15 s on 16 vCPUs (Intel Xeon).", "Our DFT code, r²SCAN+rVV10 relaxation, 2 runs (18 atoms, 20 k-points): 18 s (7 steps) and 24 s (6 steps) on 16 vCPUs (Intel Xeon).", "Our DFT code, r²SCAN+rVV10 single point with band energies (18 atoms, 20 k-points, bands at 48 k-points): 19 s on 16 vCPUs (Intel Xeon).", "Our DFT code, r²SCAN+rVV10 single point with band energies, 2 runs (18 atoms, 20 k-points): 31 s (bands at 8 k-points) and 37 s (bands at 10 k-points) on 4 vCPUs (Intel Xeon).", "Our DFT code, r²SCAN+rVV10+SOC single point with band energies (18 atoms, 20 k-points, bands at 10 k-points): 17 s on 16 vCPUs (AMD EPYC).", "Together these used 37 vCPU-minutes."]}}